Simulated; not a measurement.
{"formula": "BaCa4Au2", "space_group": "P2_1/m", "property": "relaxed structure and formation energy", "method": {"name": "r²SCAN", "program": "our DFT code", "known_error": "On alloys and other crystals with few anions or none in our tests, it missed measured formation enthalpies by 0.05 eV per atom and volumes by 1.5% on average. Its competing phases and elements may have used any of our builds. Put on one zero, their energies agreed within 0.13 meV per atom in nine of ten, but about one magnetic run in fifty ended in another state."}, "notes": ["A learned potential took the relaxation's first steps, and DFT finished it. No distortion of lower symmetry was looked for, except any that an order of spins or orbitals brings, so the crystal may be unstable against one.", "The values with spin–orbit coupling rest on a further run, with no atom moved. All the others leave it out. In our tests on six compounds, our DFT code and VASP differed by 0.01 eV per atom on average in the coupling's effect on the formation energy.", "The hull is built from a list of measured and predicted phases of these elements, in the same method. Most of those were relaxed by a learned potential and then loosely by DFT, which in a few left the potential's cell as it was.", "In our tests the cohesive energies of 22 transition metals missed by 0.4 eV per atom on average, and a compound carries its elements' errors in proportion.", "The states at the Fermi level are averaged over about 0.1 eV.", "A label such as Ca1 counts that element's sites, in the structure's order.", "The formation energy is relative to bcc Ba, fcc Ca and fcc Au.", "Our list of phases has no other structure of this formula, so none was compared."], "structure": {"cell": {"a": 8.221, "b": 6.875, "c": 9.124, "beta": 113.16}, "sites": [["Ba", "2e", 0.0093, 0.25, 0.3406], ["Ca", "2e", 0.3376, 0.25, 0.7744], ["Ca", "2e", 0.6159, 0.25, 0.4863], ["Ca", "4f", 0.2486, 0, 0.0783], ["Au", "2e", 0.5851, 0.25, 0.1283], ["Au", "2e", 0.9799, 0.25, 0.7957]], "relaxed_in": "r²SCAN", "before_relaxation": {"source": "a calculated one from the Alexandria database", "space_group": "P2_1/m", "cell": {"a": 8.31, "b": 6.876, "c": 9.052, "beta": 112.63}, "sites": [["Ba", "2e", 0.0094, 0.25, 0.3452], ["Ca", "2e", 0.3426, 0.25, 0.7728], ["Ca", "2e", 0.6118, 0.25, 0.4852], ["Ca", "4f", 0.2454, 0.0001, 0.0779], ["Au", "2e", 0.5833, 0.25, 0.1291], ["Au", "2e", 0.9801, 0.25, 0.7875]]}}, "values": {"formation_energy_eV_per_atom": -0.498, "energy_above_hull_meV_per_atom": 60, "cohesive_energy_eV_per_atom": 2.96, "band_gap_eV": 0.0, "states_at_fermi_level_per_eV_per_atom": 0.87, "unenhanced_sommerfeld_coefficient_mJ_per_K2_per_mol_of_atoms": 2.05, "density_g_per_cm3": 4.84, "volume_Å3_per_atom": 33.87, "magnetic_order": "none", "formation_energy_with_spin_orbit_eV_per_atom": -0.511, "band_gap_with_spin_orbit_eV": 0.0, "states_at_fermi_level_with_spin_orbit_per_eV_per_atom": 0.84, "dimensions_of_bonding": 3, "is_polar": false, "nearest_neighbours_Å": {"Ca–Au": 3.02, "Ba–Au": 3.26}, "neighbours": {"Ba": "3 Au (1 at 3.26 and 2 at 3.67 Å) and 6 Ca at 3.81 to 4.03 Å", "Ca1": "4 Au (1 at 3.02, 1 at 3.07 and 2 at 3.54 Å, the nearest two 101° apart), 5 Ca (4 at 3.57 and 1 at 4.11 Å) and 1 Ba at 3.81 Å", "Ca2": "2 Au at 3.18 and 3.21 Å (125° apart), 1 Ba at 3.95 Å and 7 Ca at 3.99 to 4.13 Å", "Ca3": "4 Au at 3.08 to 3.23 Å, 7 Ca at 3.44 to 4.13 Å and 2 Ba at 3.96 and 4.03 Å", "Au1": "8 Ca at 3.07 to 3.54 Å and 1 Ba at 3.26 Å", "Au2": "6 Ca at 3.02 to 3.21 Å and 2 Ba at 3.67 Å"}, "lowest_mixture_of_other_formulas": [{"formula": "Ca7Au3", "space_group": "Pnma", "share_of_atoms": 0.476, "formation_energy_eV_per_atom": -0.596, "structure_is_by_analogy": true}, {"formula": "Ca5Au2", "space_group": "C2/c", "share_of_atoms": 0.333, "formation_energy_eV_per_atom": -0.573, "structure_is_from": "the Materials Project"}, {"formula": "Ba3Au", "space_group": "P6_322", "share_of_atoms": 0.191, "formation_energy_eV_per_atom": -0.436, "structure_is_from": "our own calculations"}], "energy_above_that_mixture_meV_per_atom": 60}, "notes_on_the_results": {"notes": ["The Ca₇Au₃ in the mixture lies 2 meV per atom below a measured form, which is in space group Pbca (COD 1510484).", "No moments survive from a start with parallel spins. The first, coarse run had moments, which died in the relaxation."]}, "run_times": {"relaxation_and_ground_state": ["The learned potential PET-MAD, first guess at the structure, which DFT may not use (14 atoms): 16 s on 4 vCPUs (AMD EPYC).", "Our DFT code, r²SCAN single point, 2 runs (14 atoms): 15 s (72 k-points, light settings) and 44 s (24 k-points, spin-polarised) on 4 vCPUs (AMD EPYC).", "Our DFT code, r²SCAN single point, 2 runs (14 atoms): 17 s (192 k-points) and 22 s (72 k-points, spin-polarised, light settings) on 16 vCPUs (AMD EPYC).", "Our DFT code, r²SCAN relaxation, 2 runs (14 atoms, 90 k-points, spin-polarised, 5 steps): 54 to 68 s each on 16 vCPUs (AMD EPYC).", "Our DFT code, r²SCAN single point with band energies (14 atoms, 100 k-points, bands at 165 k-points): 18 s on 16 vCPUs (AMD EPYC).", "Our DFT code, r²SCAN single point with density of states (14 atoms, 48 k-points, 384-point k-mesh for the density of states): 11 s on 16 vCPUs (AMD EPYC).", "Our DFT code, r²SCAN+SOC single point with density of states (14 atoms, 48 k-points, 384-point k-mesh for the density of states): 71 s on 16 vCPUs (AMD EPYC).", "Together these used 75 vCPU-minutes."]}}